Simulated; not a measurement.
{"formula": "Ra2CeS4", "space_group": "Pbam", "property": "band gap", "method": {"name": "HSE06, without phonons or spin–orbit coupling, but for the values that name the coupling", "program": "dft", "known_error": "In our three tests on gaps that end in an empty f level, HSE06 without spin–orbit coupling lay 0 to 1.1 eV above the measured optical gap."}, "notes": ["The change that spin–orbit coupling makes to the gap is from HSE06 made self-consistent with it.", "Coordinates of k are in the reciprocal axes of the conventional cell.", "The remaining notes are on the crystal's structure and ground state.", "Nearly all the compounds of Ra from which the hull is built are copies of like elements' compounds, so a missing competing phase is likelier than usual.", "r²SCAN leaves the 4f electron of trivalent Ce at the Fermi level, which can make an insulator a metal. A partly filled 4f shell has several states in r²SCAN, and a calculation can end in one that is up to 0.1 eV per atom above the lowest."], "caution": "The crystal's structure or ground state is in some doubt; see the notes after the results.", "structure": {"cell": {"a": 7.912, "b": 12.584, "c": 4.397}, "sites": [["Ra", "4g", 0.0768, 0.3206, 0], ["Ce", "2b", 0, 0, 0.5], ["S", "4g", 0.2092, 0.0519, 0], ["S", "4h", 0.1336, 0.8062, 0.5]], "relaxed_in": "r²SCAN+rVV10", "starting_structure": "a guess, made by putting other elements into another crystal's structure, with its cell estimated from like compounds, by learned potentials and a fit to DFT's volumes"}, "values": {"band_gap_eV": 2.33, "gap_type": "indirect", "valence_top_at": "Γ", "conduction_bottom_at": "zone-boundary point k = (0.5, 0.5, 0.5)", "least_direct_gap_eV": 2.38, "least_direct_gap_at": "zone-boundary point k = (0, 0, 0.5)", "band_gap_with_spin_orbit_eV": 2.25, "least_direct_gap_with_spin_orbit_eV": 2.29}, "ground_state": {"method": "r²SCAN+rVV10", "program": "dft", "energy_above_hull_meV_per_atom": 15, "band_gap_eV": 1.41, "band_gap_with_spin_orbit_eV": 1.28, "magnetic_order": "none"}, "notes_on_the_results": {"notes": ["The remaining notes are on the crystal's structure and ground state.", "Its Ce comes out tetravalent, with no moment, which is doubtful in a compound without N, O, F or Cl: in our tests Ce was trivalent in all 30 such compounds that had a gap and a measured structure, though most of their formulas ask for that. So the real crystal, if it exists, may have moments on Ce, and then a narrower gap or none, whatever the method's usual error."]}, "run_times": {"this_property": ["HSE06 single point with band energies, 2 runs (14 atoms): 4.0 min (18 k-points, bands at 3 k-points) and 9.0 min (30 k-points, bands at 8 k-points) on 32 vCPUs (Intel Xeon).", "HSE06+SOC single point with band energies (14 atoms, 18 k-points, bands at 3 k-points): 91 min on 32 vCPUs (Intel Xeon).", "Together these used 55 vCPU-hours."]}}